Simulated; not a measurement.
{"formula": "Rb2W2O3(O2)4·3H2O", "space_group": "P-1", "property": "Bader charges", "method": {"name": "r²SCAN, with Bader's analysis of the density", "program": "our DFT code", "known_error": "In our tests on over 100 crystals, our DFT code's and VASP's mean charges of an element differed by 0.01 e in the median, and by about 0.3 e at most, in perchlorates, where our DFT code's match a calculation with all the electrons."}, "notes": ["Sites are numbered by element in the order of the structure's list, and are given only where an element's atoms differ by 0.05 e or more.", "A Bader charge is not an oxidation state: in a salt it's usually smaller, and in an alloy it also counts how the atoms share the space.", "Our own script averages the atoms' charges, and gives any maximum of the density on a bond between two like atoms of a non-metal or metalloid to those atoms.", "The values leave out spin–orbit coupling.", "The remaining notes are on the crystal's structure and ground state.", "In a wide-gap oxide of Ti, V, Nb, Ta, Mo or W, the gap in r²SCAN is typically 0 to 15% below the measured edge of absorption, by our tests."], "structure": {"cell": {"a": 6.384, "b": 8.019, "c": 12.364, "alpha": 104.76, "beta": 92.66, "gamma": 104.47}, "sites": [["Rb", "2i", 0.0967, 0.2635, 0.0397], ["Rb", "2i", 0.2141, 0.2316, 0.3607], ["W", "2i", 0.1852, 0.7014, 0.3739], ["W", "2i", 0.4477, 0.8806, 0.1556], ["O", "2i", 0.0273, 0.163, 0.6533], ["O", "2i", 0.1071, 0.5112, 0.2634], ["O", "2i", 0.1063, 0.2893, 0.5863], ["O", "2i", 0.2157, 0.5952, 0.4965], ["O", "2i", 0.2529, 0.6413, 0.0897], ["O", "2i", 0.2742, 0.012, 0.1462], ["O", "2i", 0.2745, 0.962, 0.5255], ["O", "2i", 0.2783, 0.9396, 0.7701], ["O", "2i", 0.2913, 0.9908, 0.8942], ["O", "2i", 0.3208, 0.3027, 0.8355], ["O", "2i", 0.3749, 0.7152, 0.0063], ["O", "2i", 0.3933, 0.8538, 0.3065], ["O", "2i", 0.4263, 0.6625, 0.4564], ["O", "2i", 0.4217, 0.5937, 0.7456], ["H", "2i", 0.1676, 0.0161, 0.5631], ["H", "2i", 0.2058, 0.2442, 0.7716], ["H", "2i", 0.3313, 0.5118, 0.6782], ["H", "2i", 0.3491, 0.6875, 0.7687], ["H", "2i", 0.3831, 0.4217, 0.8253], ["H", "2i", 0.4034, 0.0049, 0.5818]], "relaxed_in": "r²SCAN", "starting_structure": "a calculated one from the Materials Project"}, "values": {"mean_charges_e": {"Rb": 0.91, "W": 3.02, "O": -0.83, "H": 0.63}, "charges_of_unlike_sites_e": {"O1": -0.64, "O2": -0.95, "O3": -0.59, "O4": -0.57, "O5": -0.6, "O6": -1.0, "O7": -1.26, "O8": -0.61, "O9": -0.59, "O10": -1.26, "O11": -0.56, "O12": -1.21, "O13": -0.58, "O14": -1.21}, "mean_basin_volumes_Å3": {"Rb": 25.8, "W": 9.1, "O": 15.2, "H": 1.9}}, "ground_state": {"method": "r²SCAN", "program": "our DFT code", "energy_above_hull_meV_per_atom": 133, "magnetic_order": "none"}, "run_times": {"this_property": ["Our DFT code, r²SCAN single point with Bader charges (48 atoms, 90 k-points): 36 s on 16 vCPUs (AMD EPYC)."]}}